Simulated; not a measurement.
{"formula": "LiCaMoO4Cl", "space_group": "P2_1/m", "property": "relaxed structure and formation energy", "method": {"name": "r²SCAN", "program": "dft", "known_error": "On oxides and halides in our tests, it missed measured formation enthalpies by 0.07 eV per atom and volumes by 1% on average. Its competing phases and elements may have used any of our builds. Put on one zero, their energies agreed within 0.13 meV per atom in nine of ten, but about one magnetic run in fifty ended in another state."}, "notes": ["The hull is built from a list of measured and predicted phases of these elements, in the same method. Most of those were relaxed by a learned potential and then loosely by DFT, which in a few left the potential's cell as it was.", "In our tests the cohesive energies of 22 transition metals missed by 0.4 eV per atom on average, and a compound carries its elements' errors in proportion.", "A label such as O1 counts that element's sites, in the structure's order.", "Our list of phases has no other structure of this formula, so none was compared.", "In a wide-gap oxide of Ti, V, Nb, Ta, Mo or W, the gap in r²SCAN is typically 0 to 15% below the measured edge of absorption, by our tests."], "structure": {"cell": {"a": 5.3, "b": 7.322, "c": 7.464, "beta": 91.82}, "sites": [["Li", "2a", 0, 0, 0], ["Ca", "2e", 0.3267, 0.25, 0.2679], ["Mo", "2e", 0.5201, 0.25, 0.7854], ["O", "2e", 0.2736, 0.25, 0.9413], ["O", "2e", 0.3832, 0.25, 0.5691], ["O", "4f", 0.2877, 0.5529, 0.1866], ["Cl", "2e", 0.8228, 0.25, 0.2134]], "relaxed_in": "r²SCAN", "before_relaxation": {"source": "a calculated one from the Open Quantum Materials Database", "space_group": "P2_1/m", "cell": {"a": 5.17, "b": 7.225, "c": 7.441, "beta": 91.1}, "sites": [["Li", "2a", 0, 0, 0], ["Ca", "2e", 0.3144, 0.25, 0.2742], ["Mo", "2e", 0.507, 0.25, 0.7868], ["O", "2e", 0.2507, 0.25, 0.9469], ["O", "2e", 0.356, 0.25, 0.5721], ["O", "4f", 0.2878, 0.5519, 0.1886], ["Cl", "2e", 0.811, 0.25, 0.2187]]}}, "values": {"formation_energy_eV_per_atom": -2.527, "energy_above_hull_meV_per_atom": 57, "cohesive_energy_eV_per_atom": 5.27, "band_gap_eV": 4.55, "gap_is_direct": false, "least_direct_gap_eV": 4.57, "density_g_per_cm3": 2.78, "volume_Å3_per_atom": 18.09, "magnetic_order": "none", "dimensions_of_bonding": 3, "is_polar": false, "nearest_neighbours_Å": {"Mo–O": 1.75, "Li–O": 2.07, "Ca–O": 2.26, "Li–Cl": 2.62}, "neighbours": {"Li": "4 O (2 at 2.07 and 2 at 2.38 Å, the nearest two 180° apart) and 2 Cl at 2.62 Å [LiO₄Cl₂ octahedron, uneven bonds, angles 79 to 101°]", "Ca": "4 O (1 at 2.26, 2 at 2.31 and 1 at 2.44 Å) and 2 Cl at 2.67 and 2.69 Å [CaO₄Cl₂ octahedron, angles 74 to 106°]", "Mo": "4 O (1 at 1.75, 2 at 1.77 and 1 at 1.78 Å) [MoO₄ tetrahedron]", "O1": "1 Mo at 1.78 Å, 2 Li at 2.38 Å and 1 Ca at 2.44 Å", "O2": "1 Mo at 1.75 Å and 1 Ca at 2.26 Å", "O3": "1 Mo at 1.77 Å, 1 Li at 2.07 Å and 1 Ca at 2.31 Å", "Cl": "2 Li at 2.62 Å and 2 Ca at 2.67 and 2.69 Å"}, "shortest_distances_of_other_pairs_Å": {"Li–Ca": 3.18, "Li–Mo": 3.48, "Li–Li": 3.66, "Ca–Mo": 3.77}, "lowest_mixture_of_other_formulas": [{"formula": "CaMoO4", "space_group": "I4_1/a", "share_of_atoms": 0.75, "formation_energy_eV_per_atom": -2.755, "structure_is_from": "the Materials Project"}, {"formula": "LiCl", "space_group": "Fm-3m", "share_of_atoms": 0.25, "formation_energy_eV_per_atom": -2.071, "structure_is_from": "the Materials Project"}], "energy_above_that_mixture_meV_per_atom": 57}, "notes_on_the_results": {"notes": ["DFT reaches this structure both by itself and after a learned potential has taken the relaxation's first steps. No distortion of lower symmetry was looked for, except any that an order of spins or orbitals brings, so the crystal may be unstable against one.", "Through its 4 O and 2 Cl, Li shares faces with 2 Ca, edges with 2 Li, and corners with 2 Ca and 4 Mo. Through its 4 O and 2 Cl, Ca shares faces with 2 Li, and corners with 2 Li, 2 Ca (Ca–Cl–Ca 163°) and 4 Mo. Through its 4 O, Mo shares corners with 4 Li and 4 Ca.", "The formation energy is relative to bcc Li, fcc Ca, bcc Mo, O₂ molecules and Cl₂ molecules.", "No moments survive from a start with parallel spins.", "The band gap is indirect, from the zone-boundary point k = (0.5, 0, 0) to Γ. The least direct gap lies at the zone-boundary point k = (0.5, 0, 0). Here k is in the reciprocal axes of the conventional cell."]}, "run_times": {"relaxation_and_ground_state": ["The learned potential PET-MAD, first guess at the structure, which DFT may not use (16 atoms): 28 s on 4 vCPUs (Intel Xeon).", "r²SCAN single point, 2 runs (16 atoms, 36 k-points, spin-polarised): 13 s each on 4 vCPUs (Intel Xeon).", "r²SCAN single point (16 atoms, 128 k-points): 31 s on 16 vCPUs (Intel Xeon).", "r²SCAN relaxation (16 atoms, 36 k-points, 5 steps): 6 s on 16 vCPUs (Intel Xeon).", "r²SCAN relaxation (16 atoms, 24 k-points, 6 steps): 13 s on 4 vCPUs (Intel Xeon).", "r²SCAN single point with band energies (16 atoms, 36 k-points, bands at 99 k-points): 11 s on 16 vCPUs (Intel Xeon).", "r²SCAN single point with band energies (16 atoms, 36 k-points, bands at 22 k-points): 14 s on 4 vCPUs (Intel Xeon).", "Together these used 18 vCPU-minutes."]}}